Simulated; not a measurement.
{"guest": "Sb", "face": "PtSi(011)", "about": "Sb in place of Si, from the face inwards. That bears on whether it gathers at the face of a growing film of PtSi, or is buried in it. The face was cut from the crystal with a = 5.66, b = 3.63, c = 5.97 Å, with Si outermost.", "method": "Plane-wave PAW DFT in VASP 6.6.1, with its usual datasets at 450 eV. rev-vdW-DF2 made the structures, from the proposals of the learned potential PET-MAD. RPBE, BEEF-vdW and r²SCAN+rVV10 are single points on those, with all lengths scaled to each one's own lattice. The face is an ideal one, in a small cell with no other defect, and energies are electronic unless they say otherwise. The slab is Pt32Si32, 11.3 Å thick with its lowest 20 atoms held, in a cell of 0.79 nm² by 24.9 Å. Its k-mesh is 3×3 for structures and 4×4 shifted for energies, which are extrapolated from a Gaussian smearing of 0.2 eV, and have a dipole correction. The slab's runs have no spin, and each state was tested for a magnet from one start in rev-vdW-DF2. As the clean slab relaxed, an atom moved by 0.34 Å from the ideal cut. Against rev-vdW-DF2's, lengths are +0.7% in RPBE, +0.5% in BEEF-vdW, -0.5% in r²SCAN+rVV10. The guest is counted from SbH3 less 3/2 H2, in the gas, and the atom that it replaces from solid Si, which needn't be in equilibrium with this compound.", "search": "One Si atom was replaced in each of 4 of its planes. At each site, PET-MAD relaxed 32 starts up to 1.5 Å off the site, and DFT the lowest one or two that stayed within 2.4 Å of it and left the other atoms on theirs. Any structure in which whole planes of the film had slid was set aside, even if lower, since these values are for the unfaulted film. The guest may be lower between the atoms, on top of the face, or where a neighbour has filled the site, none of which is sought here, and nor is any barrier.", "known_errors": ["Our check against measurements, mostly quoted ones, had only lone atoms in pure metals, with no halogen and only two on a lattice site. It added the interstitials' zero-point energies. For the deepest H's energy against the enthalpy of solution in the bulk, in 14 cases (H), rev-vdW-DF2 was off by a mean 0.11 eV (24% of their mean size), and by 21% in the changes between them, which met our mark. The first figure is 42% in RPBE, 52% in BEEF-vdW and 23% in r²SCAN+rVV10. For the face's state against the deepest, beside the enthalpy of segregation, in 15 cases (C, S, Si and H), rev-vdW-DF2 was off by a mean 0.29 eV (23% of their mean size), and by 56% in the changes between them, which missed our mark. The first figure is 25% in RPBE, 25% in BEEF-vdW and 30% in r²SCAN+rVV10. Those on a lattice site were off by 0.70 eV (50%) and 0.75 eV (79%), against measurements that we had marked beforehand as weak.", "In random samples, the differences between a case's states and tops moved by a mean 0.01 eV (1% of their mean size) and at most 0.10 eV, in 174 cases, with two more k-points each way in rev-vdW-DF2. Lone atoms' formation energies then moved by a mean 0.01 eV (1% of their mean size) and at most 0.14 eV, in 171 cases. The Bader charges' grid wasn't tested.", "Our DFT code, a second code with its own datasets, differed on the energies between states and tops by a mean 0.02 eV (1% of their mean size) and at most 0.14 eV, in 122 cases, and in r²SCAN+rVV10 by a mean 0.02 eV (1% of their mean size) and at most 0.15 eV, in 122 cases. It didn't repeat the formation energies.", "On lattice sites, a larger slab moved those differences in rev-vdW-DF2 by a mean 0.11 eV (13% of their mean size) and at most 0.53 eV, in 18 cases, and the formation energies by a mean 0.09 eV (5% of their mean size) and at most 0.59 eV, in 20 cases.", "Between the atoms, a larger slab moved those differences in rev-vdW-DF2 by a mean 0.08 eV (4% of their mean size) and at most 0.37 eV, in 9 cases, and the formation energies by a mean 0.05 eV (4% of their mean size) and at most 0.20 eV, in 9 cases.", "With three times the starts, on the same potential, 1 of 119 states and 1 of 15 tops were new or over 0.05 eV lower."], "sites": [{"site_under_the_outermost_atoms_Å": 0.0, "the_guest_lies": "in the site", "formation_energy_eV": {"rev-vdW-DF2": -2.05, "RPBE": -1.56, "BEEF-vdW": -1.98, "r²SCAN+rVV10": -2.07, "range": "0.51 eV, 27% of their mean size", "signs": "agree"}, "energy_over_that_at_5.1_Å_eV": {"rev-vdW-DF2": -2.13, "RPBE": -2.09, "BEEF-vdW": -2.12, "r²SCAN+rVV10": -2.33, "range": "0.24 eV, 11% of their mean size", "signs": "agree"}, "in_rev-vdW-DF2": {"move_off_the_site_Å": 0.46, "height_over_the_clean_face's_outermost_atoms_Å": 0.46, "nearest_neighbours_Å": {"Pt": [2.72, 2.79, 2.8, 2.82], "Si": [3.02]}, "bader_charge_e": 0.53, "largest_move_of_a_film_atom_Å": 0.06, "it_and_its_neighbours_Å": "Sb 0.00 0.00 0.46; Pt -0.08 -2.32 -0.96; Pt -1.05 2.14 -0.98; Pt 2.20 -0.54 -1.20; Pt -2.28 -0.45 -1.14; Si 1.21 1.59 -1.82"}}, {"site_under_the_outermost_atoms_Å": 1.9, "the_guest_lies": "in the site", "formation_energy_eV": {"rev-vdW-DF2": -0.14, "RPBE": 0.35, "BEEF-vdW": -0.05, "r²SCAN+rVV10": 0.04, "range": "0.49 eV, 338% of their mean size", "signs": "differ"}, "energy_over_that_at_5.1_Å_eV": {"rev-vdW-DF2": -0.22, "RPBE": -0.18, "BEEF-vdW": -0.19, "r²SCAN+rVV10": -0.22, "range": "0.04 eV, 20% of their mean size", "signs": "agree"}, "in_rev-vdW-DF2": {"move_off_the_site_Å": 0.07, "height_over_the_clean_face's_outermost_atoms_Å": -1.86, "nearest_neighbours_Å": {"Pt": [2.6, 2.62, 2.63, 2.64, 2.72, 2.82], "Si": [2.97, 3.06]}, "bader_charge_e": 0.71, "largest_move_of_a_film_atom_Å": 0.25, "it_and_its_neighbours_Å": "Sb 0.00 0.00 -1.86; Pt 0.97 -2.27 -1.05; Pt 0.07 2.46 -0.97; Pt -2.40 0.51 -0.90; Pt 2.36 0.58 -0.81; Pt -0.49 -1.04 -4.33; Pt 0.91 1.60 -4.00; Si -1.40 -1.66 0.17; Si -2.78 -0.58 -3.01"}}, {"site_under_the_outermost_atoms_Å": 3.1, "the_guest_lies": "in the site", "formation_energy_eV": {"rev-vdW-DF2": 0.09, "RPBE": 0.55, "BEEF-vdW": 0.15, "r²SCAN+rVV10": 0.28, "range": "0.46 eV, 172% of their mean size", "signs": "agree"}, "energy_over_that_at_5.1_Å_eV": {"rev-vdW-DF2": 0.01, "RPBE": 0.02, "BEEF-vdW": 0.01, "r²SCAN+rVV10": 0.02, "range": "0.01 eV, of values near zero", "signs": "too near zero to tell"}, "in_rev-vdW-DF2": {"move_off_the_site_Å": 0.17, "height_over_the_clean_face's_outermost_atoms_Å": -2.88, "nearest_neighbours_Å": {"Pt": [2.6, 2.65, 2.67, 2.69, 2.7, 2.72], "Si": [3.03, 3.07]}, "bader_charge_e": 0.84, "largest_move_of_a_film_atom_Å": 0.38, "it_and_its_neighbours_Å": "Sb 0.00 0.00 -2.88; Pt -1.02 -0.72 -0.61; Pt 2.35 0.44 -4.02; Pt -2.37 0.44 -4.02; Pt 0.01 2.37 -4.16; Pt 1.30 1.11 -0.79; Pt 0.88 -2.25 -4.13; Si -0.03 -2.81 -1.76; Si -1.37 -1.68 -5.06"}}, {"site_under_the_outermost_atoms_Å": 5.1, "the_guest_lies": "in the site", "formation_energy_eV": {"rev-vdW-DF2": 0.08, "RPBE": 0.53, "BEEF-vdW": 0.14, "r²SCAN+rVV10": 0.26, "range": "0.45 eV, 178% of their mean size", "signs": "agree"}, "in_rev-vdW-DF2": {"move_off_the_site_Å": 0.07, "height_over_the_clean_face's_outermost_atoms_Å": -5.05, "nearest_neighbours_Å": {"Pt": [2.62, 2.63, 2.65, 2.65, 2.71, 2.74], "Si": [3.04, 3.05]}, "bader_charge_e": 0.75, "largest_move_of_a_film_atom_Å": 0.27, "it_and_its_neighbours_Å": "Sb 0.00 0.00 -5.05; Pt 2.34 -0.53 -4.00; Pt 0.84 0.77 -7.43; Pt -2.35 -0.43 -3.91; Pt -0.93 2.20 -3.92; Pt 0.00 -2.41 -3.81; Pt -1.48 -1.18 -7.03; Si 1.35 1.71 -2.93; Si -0.10 2.85 -6.13"}}], "doubts": ["Some of these results are doubtful; see the notes after them."], "notes_on_the_results": {"doubts": ["The state at 1.9 Å may be a magnet, as its test with spin gave no usable energy.", "The state at 1.9 Å isn't the lowest that was found. A structure with the guest over 2.4 Å from the site lies 0.69 eV lower, in rev-vdW-DF2 on the structures' mesh, and such structures weren't sought for themselves."]}, "run_times": ["rev-vdW-DF2 single points on a crystal at several volumes in VASP, 2 runs (2 to 8 atoms): 395 to 790 s each on 16 vCPUs (AMD EPYC).", "RPBE single points on a crystal at several volumes in VASP, 2 runs (2 to 8 atoms): 23 to 208 s each on 16 vCPUs (AMD EPYC).", "BEEF-vdW single points on a crystal at several volumes in VASP, 2 runs (2 to 8 atoms): 395 to 862 s each on 16 vCPUs (AMD EPYC).", "r²SCAN+rVV10 single points on a crystal at several volumes in VASP, 2 runs (2 to 8 atoms): 367 to 845 s each on 16 vCPUs (AMD EPYC).", "a search with the learned potential PET-MAD, 5 runs (64 atoms): 48 to 76 s each on 16 vCPUs (AMD EPYC, Intel Xeon).", "rev-vdW-DF2 relaxation of a slab in VASP, with the learned potential PET-MAD choosing the steps, 8 runs (64 atoms): 627 to 1,742 s each on 16 vCPUs (AMD EPYC, Intel Xeon).", "rev-vdW-DF2 single point on a slab in VASP, with Bader's charges by critic2, 5 runs (64 atoms): 338 to 606 s each on 16 vCPUs (AMD EPYC, Intel Xeon).", "RPBE, BEEF-vdW and r²SCAN+rVV10 single points on a slab in VASP, 5 runs (64 atoms): 1,931 to 3,297 s each on 16 vCPUs (AMD EPYC, Intel Xeon).", "rev-vdW-DF2 test for spin in VASP, 5 runs (64 atoms): 1,245 to 5,219 s each on 16 vCPUs (AMD EPYC, Intel Xeon).", "rev-vdW-DF2 relaxation of a molecule, and its single points in four functionals, in VASP, 2 runs (2 to 4 atoms): 132 to 213 s each on 16 vCPUs (AMD EPYC)."]}